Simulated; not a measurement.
{"material": "amorphous SiO₂/largely crystalline HfO₂ with an oxide layer of La, at 3.6×10¹⁴ cations/cm²", "family": "thinner and thicker dipole layers between amorphous silica and largely crystalline hafnia", "design": {"dopant": "La", "codopant": null, "share": 50, "cations": 4}, "added_cations_1e14_per_cm2": {"La": 3.63}, "method": "Learned potentials made this structure. NEP89 quenched the two films, and PET-MAD relaxed them, and then, with every mass set to 25 u, melted the middle of the stack at 5000 K, held it at 3200 K for 4.5 ps, cooled it to 1400 K in 9 ps and then to 100 K, and relaxed it. r²SCAN at 500 eV (PAW, Γ point, dipole correction) then relaxed it for up to 12 steps, towards 0.12 eV/Å. Atoms tagged 0 stayed where the potentials put them, and those tagged 2 moved as one body. The undoped stacks' and crystalline oxides' values were calculated beforehand in the DFT code, with the same PAW files. A threshold shift is the vacuum step of a blank, which is the same stack with a layer of HfO₂, less this stack's. The blank's layer has as many cations as this one. What HSE06 adds to the blank is taken from a blank with eight. No cell was tested for whether bonds still join the silica to the hafnia.", "check_against_measurements": "At this dose the method failed its check. With La, Al and Y, mean shifts from the blank were 0.165 V off, where predicting no shift gives 0.166, though the three came out in the measured order. From the stack with no layer, which wasn't the check's zero, they were 0.05 V off. The measured values were interpolated or scaled from other doses, and the other elements and quantities are unchecked at this one. Measured with La alone, in other stacks: −55 mV for each 10¹⁴/cm² (Suarez-Segovia et al., IEEE Electron Device Letters), and −0.35 V from a cap of unknown dose (Sato et al., VLSI Symposium 2008).", "limits": "There is no silicon channel, gate metal or fixed charge, and the layer was put at the interface by hand. The potentials have no explicit long-range electrostatics. PET-MAD's energies favour large dipoles more than r²SCAN's do, so it probably exaggerates differences between layers. The slab's free faces can set its gap. The melt's height is fixed by an assumed volume for each oxide, which the added thickness mostly repeats.", "note": "This is one small glass. Its step scatters from glass to glass by 0.6 to 1.2 V, depending on the layer, so only the mean of many is a prediction. A state's shares are as the DFT code divides it among the atoms, and another division would give other shares.", "zero_of_the_shifts": "The blank only adds HfO₂ to HfO₂, which should shift nothing, yet its vacuum step lies 0.21 ± 0.05 V from that of the stack with no layer, for an unknown cause. So the zero of these shifts is unsure by about that much, and those from the blank were mostly more negative than the measured ones.", "threshold_shift_of_all_cells_V": {"mean": -0.358, "standard_error": 0.069, "cells": 128, "mean_from_the_stack_with_no_layer": -0.145}, "r2SCAN": {"vacuum_step_hafnia_less_silica_eV": -1.607, "slab_gap_eV": 4.318, "highest_filled_state_shares": {"O": 0.95, "Si": 0.0, "Hf": 0.04, "La": 0.0}, "lowest_empty_state_shares": {"O": 0.15, "Si": 0.0, "Hf": 0.15, "La": 0.69}, "threshold_shift_V": -0.18, "largest_force_left_eV_per_angstrom": 0.075, "dopants": {"La": {"effective_coordination_number": 4.96, "oxygen_bond_angstrom": 2.39, "share_of_its_oxygens_on_Si": 0.68, "share_of_its_oxygens_on_Hf": 0.47}}, "Si_O_Si_bridges": 41, "oxygens_on_one_Si": 14, "O_O_bonds": 0}, "structure_from_the_learned_potentials": {"cell_angstrom": [10.5, 10.5, 28.0], "elements": "O O O O O Si Si O Si Si Si Si O O O O O O Si O O O Si O Si Si O Si Si O O O O O O Si O O O O Si O O O O Si Si Si O O O Si Si Si O O O O O O O Si O O O Si O O Si Si O O Hf O O O Hf Hf O O O O Hf O O Hf O O Hf O Hf O O O Hf O O O O O Hf Hf O O O O O O O Hf O O O O O O O Hf Hf Hf Hf O O O O O Hf O O Hf Hf O O Hf Hf O O Hf Hf O Hf Hf O O La O O O La O La O La O", "tags": "0001110111010010110000111011001110100011000101001010110000100111100011111221121121211121112222111222211222222112111211222111222222121121121112211111111111", "positions_angstrom": [[0.65, 7.372, 8.606], [7.923, 1.244, 8.834], [8.606, 9.774, 5.822], [3.184, 7.65, 15.397], [2.864, 9.283, 10.303], [7.536, 6.973, 10.022], [7.054, 9.508, 6.264], [6.836, 8.138, 10.933], [8.048, 2.835, 9.206], [6.823, 8.098, 12.582], [3.577, 5.791, 7.196], [3.082, 7.94, 11.228], [9.646, 9.429, 8.129], [1.666, 3.479, 5.27], [9.079, 7.452, 10.076], [0.365, 2.667, 7.368], [1.682, 0.884, 11.487], [1.869, 6.802, 10.939], [6.63, 6.561, 7.0], [2.725, 1.775, 6.891], [2.504, 6.864, 6.597], [7.392, 6.573, 8.444], [3.662, 3.426, 11.952], [2.592, 2.823, 13.019], [7.601, 4.568, 14.745], [6.426, 0.661, 8.572], [5.701, 0.522, 9.993], [6.214, 5.33, 12.191], [10.016, 9.482, 6.561], [9.395, 3.806, 5.497], [9.221, 3.104, 10.263], [7.025, 5.602, 10.815], [2.327, 0.381, 14.13], [0.58, 0.2, 6.378], [7.09, 1.546, 12.134], [1.262, 1.297, 7.381], [8.175, 3.65, 7.81], [7.003, 2.709, 5.57], [6.59, 3.029, 10.027], [6.108, 9.345, 13.24], [0.353, 3.848, 6.221], [1.536, 0.612, 8.809], [5.041, 6.431, 7.288], [4.52, 2.166, 11.48], [3.737, 4.37, 6.451], [1.719, 6.794, 15.449], [5.783, 1.675, 5.88], [3.136, 2.977, 5.886], [7.247, 4.43, 13.094], [4.432, 2.27, 5.153], [0.357, 7.647, 15.085], [7.929, 3.869, 6.223], [2.928, 5.782, 10.198], [1.621, 10.336, 10.24], [6.676, 9.743, 7.837], [6.801, 7.912, 6.094], [5.627, 1.62, 7.514], [6.175, 0.134, 5.438], [2.124, 5.474, 14.678], [0.434, 5.36, 6.838], [0.163, 8.031, 6.144], [10.134, 8.41, 9.322], [0.293, 9.408, 10.419], [3.328, 8.353, 12.732], [4.175, 6.826, 10.553], [0.928, 6.899, 7.05], [2.892, 5.455, 8.628], [7.207, 5.324, 6.113], [6.018, 1.788, 10.976], [1.7, 1.413, 13.041], [2.9, 4.294, 10.845], [4.79, 4.51, 12.53], [3.223, 2.756, 17.579], [1.58, 0.201, 20.834], [10.325, 8.306, 22.845], [7.004, 9.351, 18.638], [8.831, 7.06, 15.072], [3.328, 1.617, 21.318], [10.338, 6.559, 19.22], [10.356, 1.383, 19.234], [6.829, 0.248, 22.789], [5.071, 1.521, 17.195], [10.326, 6.866, 21.321], [3.293, 6.638, 19.166], [6.863, 5.921, 15.263], [10.339, 2.762, 17.708], [5.076, 7.98, 21.031], [8.679, 1.319, 17.149], [1.605, 10.478, 18.659], [7.02, 3.194, 15.346], [5.077, 9.454, 22.42], [8.588, 5.452, 20.835], [3.327, 0.248, 22.791], [8.574, 7.978, 21.033], [6.949, 2.619, 17.317], [3.293, 1.376, 19.105], [1.43, 1.396, 17.125], [6.823, 8.306, 22.847], [5.077, 2.732, 21.028], [6.828, 5.497, 22.79], [5.077, 4.203, 22.418], [1.479, 5.365, 18.754], [8.711, 3.854, 17.28], [10.33, 5.497, 22.795], [3.327, 5.498, 22.792], [3.328, 8.308, 22.845], [8.588, 0.2, 20.835], [1.579, 5.45, 20.836], [10.329, 0.246, 22.792], [3.386, 7.994, 17.56], [6.81, 6.599, 19.149], [8.578, 2.729, 21.032], [3.305, 4.085, 19.055], [5.042, 9.182, 17.014], [2.085, 9.45, 16.88], [1.576, 7.979, 21.034], [8.523, 6.627, 17.17], [6.808, 7.817, 17.348], [3.326, 6.868, 21.32], [6.825, 6.868, 21.321], [1.578, 9.453, 22.42], [7.864, 8.643, 15.858], [8.249, 7.672, 13.248], [1.502, 3.89, 17.234], [5.082, 0.205, 20.834], [10.329, 3.056, 22.842], [8.578, 9.452, 22.42], [6.826, 3.058, 22.844], [1.58, 2.729, 21.031], [1.58, 4.202, 22.42], [8.659, 0.041, 18.737], [3.33, 3.057, 22.844], [3.382, 9.387, 19.034], [5.009, 5.237, 18.695], [6.826, 1.619, 21.319], [10.349, 4.091, 19.161], [6.668, 4.085, 18.653], [8.581, 4.202, 22.419], [5.131, 0.058, 18.629], [6.856, 1.353, 19.115], [8.635, 5.364, 18.714], [10.329, 1.616, 21.318], [5.078, 5.453, 20.834], [4.571, 4.087, 16.844], [4.409, 5.519, 14.979], [1.752, 6.616, 17.101], [0.178, 1.588, 13.582], [5.857, 6.737, 12.908], [0.414, 10.18, 15.562], [5.03, 6.658, 17.191], [4.261, 9.578, 14.398], [10.288, 9.612, 18.088], [8.948, 2.712, 12.406], [9.156, 4.98, 14.696]]}, "structure_after_r2SCAN": {"cell_angstrom": [10.5, 10.5, 28.0], "elements": "O O O O O Si Si O Si Si Si Si O O O O O O Si O O O Si O Si Si O Si Si O O O O O O Si O O O O Si O O O O Si Si Si O O O Si Si Si O O O O O O O Si O O O Si O O Si Si O O Hf O O O Hf Hf O O O O Hf O O Hf O O Hf O Hf O O O Hf O O O O O Hf Hf O O O O O O O Hf O O O O O O O Hf Hf Hf Hf O O O O O Hf O O Hf Hf O O Hf Hf O O Hf Hf O Hf Hf O O La O O O La O La O La O", "tags": "0001110111010010110000111011001110100011000101001010110000100111100011111221121121211121112222111222211222222112111211222111222222121121121112211111111111", "positions_angstrom": [[0.65, 7.372, 8.606], [7.923, 1.244, 8.834], [8.606, 9.774, 5.822], [3.334, 8.133, 15.361], [2.898, 9.375, 10.315], [7.56, 7.029, 9.987], [7.054, 9.508, 6.264], [6.865, 8.244, 10.826], [8.072, 2.834, 9.191], [6.903, 8.268, 12.473], [3.577, 5.791, 7.196], [3.169, 8.023, 11.207], [9.646, 9.429, 8.129], [1.666, 3.479, 5.27], [9.11, 7.463, 10.077], [0.365, 2.667, 7.368], [1.655, 0.984, 11.464], [1.944, 6.89, 10.952], [6.63, 6.561, 7.0], [2.725, 1.775, 6.891], [2.504, 6.864, 6.597], [7.392, 6.573, 8.444], [3.742, 3.553, 11.986], [2.634, 2.942, 13.008], [7.773, 4.936, 14.711], [6.426, 0.661, 8.572], [5.71, 0.595, 10.011], [6.27, 5.475, 12.18], [10.016, 9.482, 6.561], [9.395, 3.806, 5.497], [9.268, 3.115, 10.211], [7.046, 5.678, 10.788], [2.3, 0.524, 14.067], [0.58, 0.2, 6.378], [7.141, 1.68, 12.13], [1.262, 1.297, 7.381], [8.175, 3.65, 7.81], [7.003, 2.709, 5.57], [6.622, 3.087, 9.993], [6.212, 9.538, 13.104], [0.353, 3.848, 6.221], [1.536, 0.612, 8.809], [5.041, 6.431, 7.288], [4.592, 2.275, 11.538], [3.737, 4.37, 6.451], [1.885, 7.26, 15.412], [5.783, 1.675, 5.88], [3.136, 2.977, 5.886], [7.364, 4.682, 13.093], [4.432, 2.27, 5.153], [0.502, 8.071, 15.041], [7.929, 3.869, 6.223], [2.976, 5.865, 10.18], [1.623, 10.383, 10.252], [6.676, 9.743, 7.837], [6.801, 7.912, 6.094], [5.627, 1.62, 7.514], [6.175, 0.134, 5.438], [2.292, 5.939, 14.639], [0.434, 5.36, 6.838], [0.163, 8.031, 6.144], [10.158, 8.428, 9.326], [0.32, 9.42, 10.427], [3.507, 8.44, 12.694], [4.233, 6.913, 10.48], [0.928, 6.899, 7.05], [2.892, 5.455, 8.628], [7.207, 5.324, 6.113], [6.064, 1.874, 10.97], [1.692, 1.569, 12.995], [2.982, 4.398, 10.87], [4.869, 4.646, 12.565], [3.429, 3.286, 17.559], [1.79, 0.744, 20.786], [10.534, 8.849, 22.796], [7.218, 9.896, 18.541], [8.993, 7.43, 14.97], [3.537, 2.161, 21.27], [10.541, 7.09, 19.166], [10.558, 1.917, 19.19], [7.038, 0.791, 22.741], [5.27, 2.064, 17.201], [10.535, 7.409, 21.273], [3.506, 7.178, 19.112], [7.042, 6.299, 15.203], [10.554, 3.278, 17.656], [5.285, 8.524, 20.983], [8.906, 1.807, 17.09], [1.821, 11.003, 18.61], [7.217, 3.569, 15.343], [5.286, 9.997, 22.371], [8.797, 5.995, 20.787], [3.536, 0.792, 22.742], [8.783, 8.521, 20.985], [7.162, 3.132, 17.323], [3.479, 1.902, 19.07], [1.626, 1.896, 17.081], [7.032, 8.85, 22.799], [5.286, 3.275, 20.979], [7.038, 6.04, 22.742], [5.286, 4.747, 22.37], [1.681, 5.883, 18.712], [8.899, 4.353, 17.265], [10.539, 6.04, 22.746], [3.536, 6.042, 22.744], [3.537, 8.851, 22.797], [8.797, 0.744, 20.787], [1.788, 5.994, 20.787], [10.538, 0.789, 22.744], [3.584, 8.522, 17.505], [7.02, 7.158, 19.086], [8.787, 3.272, 20.984], [3.525, 4.613, 19.03], [5.236, 9.712, 16.941], [2.212, 9.909, 16.895], [1.786, 8.522, 20.986], [8.7, 7.09, 17.086], [7.024, 8.347, 17.271], [3.535, 7.412, 21.272], [7.034, 7.411, 21.273], [1.787, 9.997, 22.372], [8.129, 9.095, 15.746], [8.341, 7.907, 13.135], [1.715, 4.403, 17.21], [5.291, 0.748, 20.786], [10.538, 3.6, 22.794], [8.787, 9.996, 22.372], [7.035, 3.601, 22.795], [1.789, 3.272, 20.982], [1.789, 4.746, 22.371], [8.858, 0.585, 18.712], [3.539, 3.6, 22.796], [3.613, 9.916, 18.986], [5.21, 5.783, 18.63], [7.036, 2.162, 21.271], [10.556, 4.618, 19.104], [6.862, 4.629, 18.626], [8.79, 4.746, 22.371], [5.333, 0.573, 18.57], [7.081, 1.886, 19.082], [8.835, 5.887, 18.665], [10.538, 2.159, 21.27], [5.288, 5.997, 20.785], [4.765, 4.619, 16.805], [4.57, 6.002, 14.911], [1.947, 7.104, 17.059], [0.195, 1.822, 13.572], [5.941, 6.913, 12.844], [0.4, 10.564, 15.645], [5.251, 7.19, 17.107], [4.368, 9.947, 14.213], [10.462, 10.126, 18.079], [8.981, 2.916, 12.366], [9.322, 5.357, 14.63]]}, "run_times": ["melt and quench of 2 cells with the learned potential PET-MAD, 64 runs (154 atoms): 1,943 to 4,357 s each on 4 vCPUs (AMD EPYC, Intel Xeon).", "r²SCAN relaxation, 128 runs (154 atoms): 103 to 865 s each on 16 vCPUs (AMD EPYC, Intel Xeon).", "HSE06 single point, 4 runs (154 atoms): 361 to 417 s each on 16 vCPUs (AMD EPYC)."]}